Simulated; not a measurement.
{"formula": "InPa2Se6", "space_group": "C2/m", "property": "Bader charges", "method": {"name": "r²SCAN+rVV10, with Bader's analysis of the density", "program": "our DFT code", "known_error": "In our tests on over 100 crystals, our DFT code's and VASP's mean charges of an element differed by 0.01 e in the median, and by about 0.3 e at most, in perchlorates, where our DFT code's match a calculation with all the electrons."}, "notes": ["Sites are numbered by element in the order of the structure's list, and are given only where an element's atoms differ by 0.05 e or more.", "A Bader charge is not an oxidation state: in a salt it's usually smaller, and in an alloy it also counts how the atoms share the space.", "Our own script averages the atoms' charges, and gives any maximum of the density on a bond between two like atoms of a non-metal or metalloid to those atoms.", "Electrons between the atoms, as in an electride, count as an atom's unless the density has a maximum there.", "The values leave out spin–orbit coupling.", "The remaining notes are on the crystal's structure and ground state.", "Few compounds of Pa have been made, so a missing competing phase is likelier than usual.", "A partly filled 5f shell has several states in r²SCAN, and a calculation can end in one that is up to 0.1 eV per atom above the lowest, with another gap and another ranking of the magnetic orders.", "r²SCAN puts the filled 5f levels of protactinium too high and the empty ones too low, which can close a gap.", "r²SCAN+rVV10 can give a metal moments that are too large, or that the real one lacks, and can choose the wrong order."], "caution": "The crystal's structure or ground state is in some doubt; see the notes after the results.", "values": {"mean_charges_e": {"In": 1.18, "Pa": 2.11, "Se": -0.9}, "charges_of_unlike_sites_e": {"Se1": -0.84, "Se2": -0.98, "Se3": -0.88}, "mean_basin_volumes_Å3": {"In": 17.1, "Pa": 20.0, "Se": 28.2}}, "structure": {"cell": {"a": 12.789, "b": 3.973, "c": 8.909, "beta": 91.1}, "sites": [["In", "2a", 0, 0, 0], ["Pa", "4i", 0.2593, 0, 0.272], ["Se", "4i", 0.0783, 0, 0.7309], ["Se", "4i", 0.345, 0, 0.9442], ["Se", "4i", 0.3536, 0, 0.5705]], "relaxed_in": "r²SCAN+rVV10", "starting_structure": "a calculated one from the Alexandria database"}, "ground_state": {"method": "r²SCAN+rVV10", "program": "our DFT code", "energy_above_hull_meV_per_atom": 7, "magnetic_order": "antiferromagnetic", "kind_of_order_is_decided_in_this_method": false}, "notes_on_the_results": {"notes": ["The remaining notes are on the crystal's structure and ground state.", "The ground state's moments on protactinium are the spins alone, without the orbital moments that spin–orbit coupling brings. The real moments on protactinium, and their order, may be quite different, or they may vanish.", "The magnetic order is undecided, since the lowest states are too close to rank with confidence.", "Spin–orbit coupling takes the ground state's density of states at the Fermi level from 0.29 to 0.41 per eV per atom."]}, "run_times": {"this_property": ["Our DFT code, r²SCAN+rVV10 single point with Bader charges (18 atoms, 320 k-points, spin-polarised): 3.7 min on 16 vCPUs (Intel Xeon)."]}}